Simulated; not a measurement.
{"property": "formation energy and charge levels of a defect in a 2D semiconductor or insulator", "host": "monolayer GaTe (GaSe type)", "formula": "GaTe", "defect": "Cl on a site of Te", "symbol": "Cl_Te", "series": ["Atoms on a site of Te, in monolayer GaTe, with what is put in changing", "Monolayers with Cl on the site of an anion, with the host changing"], "method": "Plane-wave PAW DFT in our DFT code, on a free-standing monolayer that repeats only in its plane, with no symmetry and no vibrations. r²SCAN+rVV10 made 72 rough relaxations in a cell of 36 sites at one k-point, from different sites, remade bonds, random moves and net spins, and from the lowest neutral shapes among 120 relaxations in the learned potential PET-MAD and in another. r²SCAN+rVV10 relaxed the lowest few at each charge in the main cell of 144 sites at Γ, and HSE06, which has no dispersion here, relaxed the lowest few of those, and each charge's shape at the next. r²SCAN+rVV10 also tried HSE06's lowest. rev-vdW-DF2 relaxed only r²SCAN+rVV10's lowest, or failing that HSE06's. Each of these three functionals has its own lattice, which is held. Forces were brought under 0.025 eV/Å. The charges from −2 to +2 were tried. The screened hybrid is a single point on HSE06's structure. It is r²SCAN with a share of exact exchange that follows the sheet's calculated screening, from 11% at short range to 100% at long range. Spin–orbit coupling is only in the values that name it, which are single points with any moment along the normal. Each listed charge's lowest state in the main cell was tested by our DFT code's search for lower electronic states. A charged cell is corrected to a lone defect by our own form of the dielectric-slab correction (after Komsa and others, Phys. Rev. X 4, 031044), with r²SCAN+rVV10's static polarisabilities and the far atoms' potentials.", "lab_check_and_known_error": "This kind missed its lab check for levels, sites and ionisation energies, and passed it for the type of doping. The levels were measured by tunnelling in Mo and W dichalcogenides on substrates, while these sheets are free, and are themselves uncertain by 0.1 to 0.35 eV. With spin–orbit shifts added, HSE06's one-electron levels missed 21 measured depths by 0.30 eV on average (14% of the gap, against a mark of 10%), mostly by being shallower, and ordered 87% of clearly different pairs rightly. Its charge transition levels missed 12 by 0.29 eV (15%), the screened hybrid's by 0.27 (14%), and both ordered only 55% rightly. HSE06 had the measured type of doping in 24 of 26 cases, and the site, shape or spin in 10 of 14, some of them measured on thicker crystals, and two hosts' ionisation energies missed by 3% on average. Before doubtful measurements were set aside those were 25 of 29, 10 of 15 and, for three hosts, 6%. No formation energy was checked against a measurement. In r²SCAN+rVV10, and mostly in Mo and W dichalcogenides, a cell about twice as large moved formation energies and levels by 0.02 eV on average (under 1% of the mean energy or gap), though a shallow carrier's can move by 0.2. In that functional VASP repeated 49 formation energies to 0.02 eV on average (0.7% of their mean size), and 99 levels to under 0.01 eV (0.3% of the gap). In 59 cases from across this kind, a search with three times the starts found an HSE06 state that was over 0.1 eV lower (4% of a typical gap) at 10 of 195 charges, by up to 0.85 eV, though at none in a Mo or W dichalcogenide.", "definitions": "A defect counts as named while its guests stay near their sites and no other atom leaves its own by most of a bond. Other defects of the same atoms, such as swaps, weren't searched in full. Charge transition levels are thermodynamic, between the lowest shapes and spins found at each charge, and include the weakly screened energy of charging a sheet in vacuum. Of the band gaps, only the screened hybrid's and G₀W₀'s have that energy too, so a level just beyond another method's edge (a negative depth) can be inside a free sheet's gap. The screened hybrid's depths can be a few tenths of an eV too large, as its gap is mostly wider than G₀W₀'s and lacks spin–orbit coupling. A substrate or a dielectric would narrow the gap, and make donors and acceptors shallower. A carrier spreads over the cell if its mean weight on the outer half of the atoms is over 60% of that on all. A charge that is only such a carrier isn't counted, and a method that doesn't hold a charge has no value for its levels. A defect that is positive at mid-gap acts as a donor, and one that is negative as an acceptor, while a neutral one may still be a deep trap. There two charges are given where a level lies within 0.1 eV, and a neutral defect's spread carrier counts as given up. The screening length is 2π times the in-plane polarisability. One-electron levels are Kohn–Sham eigenvalues above that method's valence band, aligned by the far atoms with no charge correction. They're among the ten bands on either side of the last filled one, less those that spread over the cell. Without spin or spin–orbit coupling each holds two electrons. HSE06's solid reservoirs have r²SCAN+rVV10's cells, which are scaled to its own minimum unless they hold layers, chains or molecules. In a limit that is rich in one of the host's elements, the monolayer sets the other's, and no further compound is considered. A method in which the monolayer is unstable against its elements has no such limits. Heights count from the bent sheet, and nearest atoms are in Å from the defect's middle, with z along the normal. Moments are Hirshfeld's. A small v is a vacancy.", "notes": ["At the charge +2, r²SCAN+rVV10 didn't hold a further hole at the defect.", "At the charge -2, r²SCAN+rVV10 didn't hold a further electron at the defect."], "host_values": {"lattice_constants_Å": {"HSE06": [4.091], "r²SCAN+rVV10": [4.064], "rev-vdW-DF2": [4.107]}, "bonds_in_HSE06_Å": {"Ga–Ga": [2.45], "Ga–Te": [2.67]}, "band_gap_eV": {"HSE06": 2.17, "screened hybrid": 2.83, "r²SCAN+rVV10": 1.85, "rev-vdW-DF2": 1.45, "r²SCAN+rVV10 with spin–orbit coupling": 1.71, "G₀W₀ from r²SCAN, on HSE06's structure": 2.87}, "valence_band_from_the_vacuum_eV": {"HSE06": -5.73, "screened hybrid": -6.09, "r²SCAN+rVV10": -5.54, "rev-vdW-DF2": -5.5, "r²SCAN+rVV10 with spin–orbit coupling": -5.41}, "static_screening_length_in_r²SCAN+rVV10_Å": 44.5, "carriers_trapped_by_the_perfect_sheet": {"about": "In the same cells and methods, the sheet with no defect was searched for a pair of holes or of electrons that traps itself, from joined atoms and broken bonds, and in HSE06 for a single carrier, from a few distortions. A positive depth means that they are lower trapped than in the band, and a negative one that the state is metastable. No barrier to trapping was calculated, and none of this was checked against a measurement.", "states": [{"carriers": "a hole", "structure_in_HSE06": "No bond is made or broken. The largest moment is 0.07 μB, on Te.", "transition": "(+1/0)", "above_the_valence_band_eV": {"HSE06": -0.29, "screened hybrid": 0.07}}]}, "formation_energy_eV_per_formula_unit": {"HSE06": -0.93, "r²SCAN+rVV10": -0.72, "rev-vdW-DF2": -0.58}}, "formation_energy_when_neutral_eV": {"from Cl₂ gas and solid Te (P3_121)": {"HSE06": 0.54, "r²SCAN+rVV10": 0.23, "rev-vdW-DF2": 0.09}, "on the two limits": "They are lower bounds, since a guest's own compounds with the host's elements may form first, which can raise them by several eV.", "Ga-rich, with Cl from Cl₂ gas": {"HSE06": -0.39, "r²SCAN+rVV10": -0.48, "rev-vdW-DF2": -0.49}, "Te-rich, with Cl from Cl₂ gas": {"HSE06": 0.54, "r²SCAN+rVV10": 0.23, "rev-vdW-DF2": 0.09}}, "charge_with_the_Fermi_level_at_mid_gap": {"HSE06": "+1", "screened hybrid": "+1", "r²SCAN+rVV10": "+1", "rev-vdW-DF2": "+1"}, "charges_stable_within_the_gap": {"HSE06": [1, 0, -1], "screened hybrid": [1, 0, -1]}, "charge_transition_levels": [{"transition": "(+1/0)", "from_the_vacuum_eV": {"HSE06": -4.31, "screened hybrid": -4.37, "r²SCAN+rVV10": -4.33, "rev-vdW-DF2": -4.42, "r²SCAN+rVV10 with spin–orbit coupling": -4.32}, "above_the_valence_band_eV": {"HSE06": 1.42, "screened hybrid": 1.72, "r²SCAN+rVV10": 1.21, "rev-vdW-DF2": 1.08, "r²SCAN+rVV10 with spin–orbit coupling": 1.08}, "below_the_conduction_band_eV": {"HSE06": 0.76, "screened hybrid": 1.11, "r²SCAN+rVV10": 0.64, "rev-vdW-DF2": 0.37, "r²SCAN+rVV10 with spin–orbit coupling": 0.63}}, {"transition": "(0/-1)", "from_the_vacuum_eV": {"HSE06": -4.02, "screened hybrid": -4.04, "r²SCAN+rVV10": -4.06, "rev-vdW-DF2": -4.26, "r²SCAN+rVV10 with spin–orbit coupling": -4.06}, "above_the_valence_band_eV": {"HSE06": 1.71, "screened hybrid": 2.05, "r²SCAN+rVV10": 1.48, "rev-vdW-DF2": 1.23, "r²SCAN+rVV10 with spin–orbit coupling": 1.34}, "below_the_conduction_band_eV": {"HSE06": 0.46, "screened hybrid": 0.78, "r²SCAN+rVV10": 0.37, "rev-vdW-DF2": 0.22, "r²SCAN+rVV10 with spin–orbit coupling": 0.37}}], "agreement_of_the_methods": "HSE06, r²SCAN+rVV10 and rev-vdW-DF2 agree on the sign of the formation energy from the elements, and span 0.45 eV, or 83% of the largest. HSE06, screened hybrid, r²SCAN+rVV10 and rev-vdW-DF2 agree on its charge at mid-gap. From the vacuum, the 4 functionals' (+1/0) levels span 0.11 eV, or 5% of HSE06's gap. From the vacuum, the 4 functionals' (0/-1) levels span 0.24 eV, or 11% of HSE06's gap.", "states": [{"charge": 1, "method": "HSE06", "net_spin_μB": 0, "structure": "One Cl lies 0.55 Å inwards from a site of Te, with 3 Ga at 2.62 (×2) and 2.63 Å.", "Bader_charges_e": ["Cl -0.68"], "one_electron_levels_in_the_gap_eV": {"HSE06": ["1.97: empty, 53% on Ga, 42% on Te, 5% on Cl"], "r²SCAN+rVV10 with spin–orbit coupling": ["1.51 (×2): empty"]}, "charge_correction_eV": 0.65, "nearest_atoms": ["Cl 0.00 0.00 1.83", "Ga 0.00 -2.49 1.06", "Ga 2.17 1.26 1.05", "Ga -2.17 1.26 1.05", "Ga 0.00 -2.36 -1.39", "Ga 2.05 1.19 -1.40", "Ga -2.05 1.19 -1.40", "Te 2.01 3.50 2.43", "Te -2.03 -3.48 2.43", "Te -2.01 3.50 2.43", "Te 2.02 -3.48 2.43", "Te 4.04 0.00 2.43", "Te -4.04 0.00 2.43"]}, {"charge": 0, "method": "HSE06", "net_spin_μB": 1, "structure": "One Ga lies 0.37 Å inwards and 1.07 Å sideways from a site of Ga, with 1 Ga at 2.44 Å and 2 Te at 2.67 Å. One Cl lies 0.46 Å inwards and 0.28 Å sideways from a site of Te, with 2 Ga at 2.43 Å. Those two sites are 2.67 Å apart.", "largest_moments_μB": ["Ga 0.31", "Ga 0.11", "Te 0.08", "Te 0.06", "Te 0.06"], "Bader_charges_e": ["Ga +0.36", "Cl -0.66"], "one_electron_levels_in_the_gap_eV": {"HSE06": ["1.07: up, filled, 61% on Ga, 38% on Te", "1.94: down, empty, 57% on Ga, 42% on Te"], "r²SCAN+rVV10 with spin–orbit coupling": ["0.85: filled", "1.50: empty"]}, "nearest_atoms": ["Ga 0.00 -1.86 0.82", "Cl 0.00 1.86 1.95", "Ga -2.05 2.84 1.10", "Ga 2.05 2.84 1.10", "Ga 0.00 -0.82 -1.38", "Te 2.06 -1.97 2.52", "Te -2.06 -1.97 2.52", "Ga -2.06 -4.33 1.26", "Ga 2.06 -4.33 1.26", "Ga 2.01 -4.28 -1.20", "Ga -2.01 -4.28 -1.20", "Te -2.02 5.12 2.44", "Te 2.02 5.12 2.44", "Ga -2.02 2.77 -1.35", "Ga 2.02 2.77 -1.35", "Te 3.99 1.56 2.42", "Te -3.99 1.56 2.42", "Te 2.08 -2.01 -2.61", "Te -2.08 -2.01 -2.61", "Te 0.00 -5.52 2.48", "Ga 4.04 -0.82 1.18", "Ga -4.04 -0.82 1.18"], "next_states_found": [{"higher_by_eV": {"HSE06": 0.09}, "net_spin_μB": 1, "structure": "One Cl lies 0.20 Å inwards and 0.56 Å sideways from a site of Te, with 2 Ga at 2.44 Å. From it, that site's other neighbours are 1 Ga at 3.15 Å."}, {"higher_by_eV": {"HSE06": 0.2}, "net_spin_μB": 1, "structure": "One Cl lies 0.54 Å inwards from a site of Te, with 3 Ga at 2.58 and 2.60 (×2) Å."}]}, {"charge": -1, "method": "HSE06", "net_spin_μB": 0, "structure": "One Cl lies 0.56 Å outwards and 0.86 Å sideways from a site of Te, with 1 Ga at 2.26 Å. From it, that site's other neighbours are 2 Ga at 3.23 Å. Of the host's atoms, these have drawn together: Ga–Ga from 4.09 to 2.67 Å.", "Bader_charges_e": ["Cl -0.68"], "one_electron_levels_in_the_gap_eV": {"HSE06": ["0.11: filled, 65% on Te, 35% on Ga", "0.56: filled, 54% on Ga, 42% on Te, 5% on Cl"], "r²SCAN+rVV10 with spin–orbit coupling": ["0.07 (×2): filled", "0.45 (×2): filled"]}, "charge_correction_eV": 0.67, "nearest_atoms": ["Cl 0.00 0.00 3.08", "Ga 0.00 -1.60 1.48", "Ga -1.32 2.20 1.13", "Ga 1.35 2.20 1.13", "Te -2.09 -2.84 2.53", "Te 2.10 -2.84 2.53", "Te 3.71 0.94 2.36", "Te -3.69 0.94 2.36", "Te -1.97 4.47 2.45", "Te 1.99 4.47 2.45"], "next_states_found": [{"higher_by_eV": {"HSE06": 0.04}, "net_spin_μB": 0, "structure": "One Ga lies 0.64 Å from the sheet's middle plane, with 1 Ga at 2.49 Å and 2 Te at 2.82 Å. One Cl lies 0.43 Å inwards and 0.29 Å sideways from a site of Te, with 2 Ga at 2.42 Å. A site of Ga is empty, and around it Ga–Te is 4.50 Å, against 4.39 Å in the perfect sheet and Te–Te is 4.11 Å, against 4.09 Å in the perfect sheet. Those two sites are 2.68 Å apart."}]}], "lowest_neutral_shapes_of_the_search": [{"method": "r²SCAN+rVV10, roughly, in the small cell", "above_the_lowest_eV": 0.0, "net_spin_μB": 1, "structure": "One Ga lies 0.36 Å inwards and 1.08 Å sideways from a site of Ga, with 1 Ga at 2.42 Å and 2 Te at 2.67 Å. One Cl lies 0.48 Å inwards and 0.12 Å sideways from a site of Te, with 2 Ga at 2.44 Å. Those two sites are 2.67 Å apart."}, {"method": "r²SCAN+rVV10, roughly, in the small cell", "above_the_lowest_eV": 0.02, "net_spin_μB": 1, "structure": "One Cl lies 0.19 Å inwards and 0.45 Å sideways from a site of Te, with 2 Ga at 2.46 Å. From it, that site's other neighbours are 1 Ga at 3.02 Å."}, {"method": "r²SCAN+rVV10, roughly, in the small cell", "above_the_lowest_eV": 0.06, "net_spin_μB": 1, "structure": "One Cl lies 0.44 Å inwards and 0.12 Å sideways from a site of Te, with 3 Ga at 2.52 and 2.63 (×2) Å."}], "run_times": ["r²SCAN+rVV10 single point in our DFT code (36 atoms): 15 s on 4 vCPUs (AMD EPYC).", "r²SCAN+rVV10 rough relaxations of the search, up to eight in turn, in our DFT code, 16 runs (36 atoms): 104 to 1,357 s each on 4 vCPUs (AMD EPYC, Intel Xeon).", "relaxations with a learned potential, and not DFT (36 atoms): 5 s on one shared H100.", "relaxations with the learned potential PET-MAD, and not DFT (36 atoms): 92 s on 16 vCPUs (AMD EPYC).", "r²SCAN+rVV10 single point in our DFT code, 5 runs (144 atoms): 62 to 185 s each on 16 vCPUs (AMD EPYC).", "r²SCAN+rVV10 relaxation in our DFT code, 10 runs (144 atoms): 105 to 2,336 s each on 16 vCPUs (AMD EPYC, Intel Xeon).", "r²SCAN+rVV10 relaxation in our DFT code, in which at least one calculation stopped for want of memory (144 atoms): 593 s on 16 vCPUs (AMD EPYC).", "r²SCAN+rVV10 relaxation in our DFT code (144 atoms): 25 s on one H200.", "HSE06 single point in our DFT code (144 atoms): 19 s on one H200.", "HSE06 relaxation in our DFT code, 8 runs (144 atoms): 13 to 40 s each on one H200.", "HSE06 relaxation in our DFT code, 2 runs (144 atoms): 18 to 24 s each on one H100.", "HSE06 search for a lower electronic state in our DFT code, 3 runs (144 atoms): 43 to 52 s each on one H200.", "r²SCAN+rVV10 search for a lower electronic state in our DFT code, in which at least one calculation stopped for want of memory (144 atoms): 333 s on 16 vCPUs (Intel Xeon).", "r²SCAN+rVV10 search for a lower electronic state in our DFT code (144 atoms): 16 s on one H200.", "screened hybrid single point in our DFT code (144 atoms): 62 s on one H200.", "screened hybrid single point with a search for a lower electronic state in our DFT code, 3 runs (144 atoms): 63 to 156 s each on one H200.", "rev-vdW-DF2 single point in our DFT code (144 atoms): 58 s on 16 vCPUs (AMD EPYC).", "rev-vdW-DF2 relaxation with a search for a lower electronic state in our DFT code, 3 runs (144 atoms): 110 to 263 s each on 16 vCPUs (AMD EPYC, Intel Xeon).", "r²SCAN+rVV10 spin–orbit single point in our DFT code (144 atoms): 23 s on one H200.", "r²SCAN+rVV10 spin–orbit single point with a search for a lower electronic state in our DFT code, 3 runs (144 atoms): 17 to 52 s each on one H200.", "HSE06 search for a lower electronic state in our DFT code, in which at least one calculation stopped for want of memory, 2 runs (144 atoms): 1,335 to 2,174 s each on 16 vCPUs (AMD EPYC, Intel Xeon).", "HSE06 search for a lower electronic state in our DFT code, 2 runs (144 atoms): 871 to 2,274 s each on 60 vCPUs (AMD EPYC, Intel Xeon).", "r²SCAN+rVV10 search for a lower electronic state in our DFT code, 4 runs (144 atoms): 237 to 937 s each on 16 vCPUs (AMD EPYC, Intel Xeon)."]}